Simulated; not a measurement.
{"formula": "ZnBeS2", "space_group": "Cm", "property": "lattice thermal conductivity", "of": {"temperature_K": 600}, "method": {"name": "the phonons' Boltzmann equation with three-phonon, four-phonon and isotope scattering, and wave-like tunnelling between branches, on forces from r²SCAN", "program": "The DFT code, phono3py 4.13 and FourPhonon 1.3, with our own scripts for the force constants", "known_error": "In our test of r²SCAN near 300 K on 44 crystals that are bonded in three dimensions, it lay typically 13% above single crystals' measured values and 50% above polycrystals', and one in ten was off by a factor of 2."}, "notes": ["Zn and Be are ordered here on sites with like surroundings, over which a real sample may mix them at random. The conductivity is the ordered model's. Scattering by disorder is left out, so the disordered alloy's may be several times lower, above all where it mixes unlike masses.", "The conductivity is a mean over directions, for the perfect lattice as it is at 0 K, whether or not that survives to this temperature.", "The force constants were fitted to the forces in 178 randomly displaced supercells, with Born charges found by perturbation theory with r²SCAN.", "The strongest bonds set the cubic forces' share, which says little of a loosely held atom.", "The carriers' medians are weighted by the heat that each mode carries, and that of the free path needn't be the product of the other two. These medians follow whichever modes still carry the heat, so more scattering can raise them.", "Branches are counted from the lowest at each wavevector.", "The phonons' mesh has 1,350 wavevectors, and a listed mode's share of the heat is that of all its equivalent wavevectors together. The modes nearest Γ also stand for the longer waves that the mesh misses, so their shares, and those of the lowest frequencies, depend on the mesh.", "Tunnelling between branches is in the conductivity, and is left out of the shares of the heat and of the medians.", "An element's sites are numbered in the order in which the structure lists them.", "Wavevectors q are in the reciprocal axes of the conventional cell.", "The remaining notes are on the crystal's structure and ground state.", "The gap in r²SCAN is typically 20 to 30% too narrow, by our tests."], "values": {"conductivity_W_per_m_K": 8.3, "conductivity_by_axis_W_per_m_K": {"a": 7.2, "b": 10, "c": 7.3}, "principal_conductivities_W_per_m_K": [7.0, 7.4, 10], "isotopically_pure_conductivity_W_per_m_K": 8.5, "conductivity_in_100_nm_grains_W_per_m_K": 4.5, "conductivity_by_axis_within_one_100_nm_grain_W_per_m_K": {"a": 3.5, "b": 6.4, "c": 3.8}, "frequency_below_which_heat_is_carried_in_100_nm_grains_cm-1": {"50%": 79, "90%": 206}, "percent_of_heat_by_the_lowest_three_branches_in_100_nm_grains": 68, "lattice_thermal_diffusivity_mm2_per_s": 3.6, "isochoric_heat_capacity_MJ_per_m3_K": 2.33, "heat_carriers": {"median_free_path_nm": 81, "median_speed_km_per_s": 3.4, "median_lifetime_ps": 21, "percent_of_heat_capacity_that_carries_half_the_heat": 0.56}, "frequency_below_which_heat_is_carried_cm-1": {"50%": 57, "90%": 152}, "percent_of_heat_by_frequency_cm-1": {"0 to 25": 10, "25 to 50": 27, "50 to 75": 29, "75 to 100": 16, "100 to 125": 4, "125 to 150": 3, "150 to 175": 2, "175 to 200": 2, "200 to 225": 2, "over 225": 4}, "percent_of_heat_by_branch": {"1": 36, "2": 25, "3": 22, "4": 3, "5": 3, "6": 1, "7 to 24": 11}, "modes_that_carry_the_most_heat": [{"branch": 1, "at": "q = (0, 1/15, 0)", "equivalent_wavevectors": 2, "frequency_cm-1": 19, "speed_km_per_s": 3.0, "lifetime_ps": 260, "percent_of_heat": 2.7}, {"branch": 1, "at": "q = (1/5, 1/15, 0)", "equivalent_wavevectors": 4, "frequency_cm-1": 29, "speed_km_per_s": 3.9, "lifetime_ps": 100, "percent_of_heat": 2.7}, {"branch": 3, "at": "q = (1/5, 1/15, 0)", "equivalent_wavevectors": 4, "frequency_cm-1": 53, "speed_km_per_s": 6.1, "lifetime_ps": 35, "percent_of_heat": 2.3}, {"branch": 1, "at": "q = (0, 1/15, 1/9)", "equivalent_wavevectors": 4, "frequency_cm-1": 27, "speed_km_per_s": 3.1, "lifetime_ps": 130, "percent_of_heat": 2.3}, {"branch": 3, "at": "q = (0, 1/15, 0)", "equivalent_wavevectors": 2, "frequency_cm-1": 41, "speed_km_per_s": 6.4, "lifetime_ps": 47, "percent_of_heat": 2.2}, {"branch": 2, "at": "q = (1/5, 0, 0)", "equivalent_wavevectors": 2, "frequency_cm-1": 20, "speed_km_per_s": 3.6, "lifetime_ps": 170, "percent_of_heat": 2.1}, {"branch": 3, "at": "q = (0, 0, 1/9)", "equivalent_wavevectors": 2, "frequency_cm-1": 39, "speed_km_per_s": 6.6, "lifetime_ps": 44, "percent_of_heat": 2.0}, {"branch": 3, "at": "q = (1/5, 0, 0)", "equivalent_wavevectors": 2, "frequency_cm-1": 40, "speed_km_per_s": 6.9, "lifetime_ps": 41, "percent_of_heat": 1.9}], "heat_capacity_weighted_anharmonic_linewidth_percent_of_frequency": 1.8, "cubic_forces_at_classical_thermal_displacements_percent_of_harmonic": 25, "four_phonon_percent_of_heat_carrying_phonons_scattering": 12, "tunnelling_percent_of_conductivity": 2}, "structure": {"cell": {"a": 11.983, "b": 3.611, "c": 6.317, "beta": 99.55}, "sites": [["Zn", "2a", 0, 0, 0], ["Zn", "2a", 0.2434, 0, 0.7345], ["Be", "2a", 0.4926, 0, 0.4851], ["Be", "2a", 0.7488, 0, 0.2483], ["S", "2a", 0.1962, 0, 0.0763], ["S", "2a", 0.4392, 0, 0.7849], ["S", "2a", 0.6717, 0, 0.5272], ["S", "2a", 0.9284, 0, 0.3209]], "relaxed_in": "r²SCAN", "starting_structure": "a calculated one from the Alexandria database"}, "ground_state": {"method": "r²SCAN", "program": "dft", "energy_above_hull_meV_per_atom": 23, "magnetic_order": "none"}, "notes_on_the_results": {"notes": ["The direction of the lowest principal value lies 32° from the normal to b and c.", "The conductivity would be 15% higher without four-phonon scattering, and 1% lower in the relaxation-time approximation.", "Our own correction for the longest sound waves, which phono3py's mesh samples poorly, gives 14% of the conductivity.", "The grains' walls are taken to scatter every phonon. The conductivity in grains includes 0.18 W/(m K) of tunnelling, which was calculated again with the walls' scattering added to the modes' widths. The values by axis within one grain include tunnelling.", "By the fitted force constants, the lowest optical mode at Γ is 84 cm⁻¹, moving the atoms mostly along b, with 76% of its kinetic energy on Zn (41% on Zn1 and 36% on Zn2) and 23% on S (12% on S2); and the lowest mode of the waves that double the cell, at the zone-boundary point q = (1, 0, 0), is 71 cm⁻¹, moving the atoms mostly along b, with 70% of its kinetic energy on Zn (69% on Zn1) and 29% on S (24% on S2). A mode can be low because its atoms are heavy, so these shares needn't show which atom is held most loosely.", "A separate calculation of its harmonic spectrum, by frozen waves, found no imaginary mode at its own wavevectors."]}, "run_times": {"this_property": ["Drawing of randomly displaced supercells: 2 s on 4 vCPUs (AMD EPYC).", "r²SCAN single point, 126 runs: from 7 s (24 atoms, 12 k-points) to 20 s (40 atoms, 10 k-points) on 4 vCPUs (AMD EPYC), summing to 29 min.", "r²SCAN single point, 56 runs: from 5 s (32 atoms, 18 k-points) to 15 s (40 atoms, 32 k-points) on 16 vCPUs (AMD EPYC), summing to 7.3 min.", "r²SCAN DFPT permittivity and Born charges with their ground state (8 atoms, 80 k-points, further k-points of its own for the field's response): 17 s on 16 vCPUs (AMD EPYC).", "phono3py and FourPhonon, phonon Boltzmann transport with three-phonon scattering and randomly sampled four-phonon processes, after a fit of force constants to given forces (8 atoms, 1,350 three-phonon q-points): 6.7 min on 16 vCPUs (AMD EPYC).", "Together these used 5.7 vCPU-hours."]}}